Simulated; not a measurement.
{"formula": "Zr2IrCu", "space_group": "Fm-3m", "property": "Mössbauer parameters", "of": {"nucleus": "193Ir"}, "method": {"name": "r²SCAN", "program": "dft", "known_error": "In our tests its isomer shifts missed 7 measured ones by 0.12 mm/s on average, of a range of 2.5, but none was in an alloy."}, "notes": ["The parameters are for atoms at rest. They are calculated with harder PAW data than usual. Velocities are for the γ ray of 73 keV.", "The isomer shift is against Ir metal, from the density at the nucleus by a straight line that is fitted to the measured shifts of 7 sites. So few sites make the known error itself unsure, and five of them are complex ions, which we calculated in salts of our own choice.", "The values leave out spin–orbit coupling."], "caution": "The crystal's structure or ground state is in some doubt; see the notes after the results.", "values": {"sites": {"Ir": {"isomer_shift_mm_per_s": 2.11, "quadrupole_splitting_mm_per_s": 0}}}, "structure": {"cell": {"a": 6.557}, "sites": [["Zr", "8c", 0.25, 0.25, 0.25], ["Ir", "4a", 0, 0, 0], ["Cu", "4b", 0.5, 0.5, 0.5]], "relaxed_in": "r²SCAN", "starting_structure": "a calculated one from the Alexandria database"}, "ground_state": {"method": "r²SCAN", "program": "dft", "energy_above_hull_meV_per_atom": 90, "magnetic_order": "none"}, "notes_on_the_results": {"notes": ["By Löwdin's projections, Ir's d orbitals hold 7.98 electrons. These counts move charge from anions to cations, so they compare only between sites with like neighbours, and to about 0.03 electron.", "The remaining notes are on the crystal's structure and ground state.", "The crystal lies 90 meV per atom above another structure of this formula, one from Alexandria in space group P2_1/m."]}, "run_times": {"this_property": ["r²SCAN single point with electric field gradients, 2 runs (4 atoms, 800 eV cutoff): 59 s (18×18×18 k-mesh) and 1.8 min (24×24×24 k-mesh) on 4 vCPUs (Intel Xeon).", "r²SCAN single point (4 atoms, 14×14×14 k-mesh): 14 s on 4 vCPUs (Intel Xeon).", "Together these used 12 vCPU-minutes."]}}